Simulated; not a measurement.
{"formula": "Mg2Ga2SeS4", "space_group": "P-3m1", "property": "point defect", "of": {"defect": "Mg vacancy"}, "method": {"name": "HSE06 supercell at one k-point, with the atoms held where r²SCAN+rVV10 left them after a search in PBEsol, and corrected for its size", "program": "VASP 6.6.1, with our DFT code for the band gap and the permittivities, and pydefect 0.10.1 for the correction", "known_error": "This sort of defect wasn't checked systematically, but donors' levels deeper than 0.1 eV were 0.3 eV from measured ones on average, and anion vacancies' 0.5 eV."}, "notes": ["Charges from +2 to −2 were calculated, in a supercell of 63 atoms whose images lie 9.9 Å apart. There, at one mean-value k-point, away from Γ, VASP relaxed 26 defect structures with PBEsol, and then, with r²SCAN+rVV10, the best at each charge that the defect held. A relaxation stops, often at its first step in the second functional, once it is predicted to gain under 4 meV more in the first or 8 meV in the second, and that gain is counted. One that runs out of steps may have up to 50 meV left. The size correction (after Kumagai and Oba) uses a static permittivity of 7.3 to 10.8 by axis.", "At a charge of 0 or above, the vacancy's holes can bond the anions around it in many ways. So further starting structures brought those anions together, or moved one towards the empty site. The most promising new structures, if any, were also relaxed in r²SCAN+rVV10, and count where it finds them clearly lower. A still lower one isn't ruled out."], "caution": "Some of these results are doubtful; see the notes after them.", "structure": {"cell": {"a": 3.734, "c": 15.343}, "sites": [["Mg", "2d", "1/3", "2/3", 0.1056], ["Ga", "2d", "1/3", "2/3", 0.6661], ["Se", "1a", 0, 0, 0], ["S", "2d", "1/3", "2/3", 0.3971], ["S", "2d", "1/3", "2/3", 0.8084]], "relaxed_in": "r²SCAN+rVV10", "starting_structure": "a calculated one, made by putting other elements into a structure from the Materials Project or the Crystallography Open Database and relaxing it with the learned potential PET-OMat"}, "values": {"host_band_gap_eV": 1.34, "stable_charges": [2, 0, -1, -2], "transition_levels": [{"charges": "+2/0", "above_valence_band_eV": 0.34, "below_conduction_band_eV": 1.0}, {"charges": "0/-1", "above_valence_band_eV": null, "below_conduction_band_eV": null}, {"charges": "-1/-2", "above_valence_band_eV": null, "below_conduction_band_eV": null}]}, "ground_state": {"method": "r²SCAN+rVV10", "program": "our DFT code", "energy_above_hull_meV_per_atom": 42, "magnetic_order": "none"}, "notes_on_the_results": {"notes": ["VASP then ran HSE06 on five of the defect's structures and on the perfect cell, with the atoms held. Those are the states that were stable in r²SCAN or might become so, and the hybrid hasn't tested any other charge. The valence-band top is the perfect cell's highest level, moved by r²SCAN's step from its k-point to the true top, and the gap of 1.3 eV is HSE06's by our DFT code.", "A carrier is widely spread in the hybrid. In so small a cell its exchange with itself and the size correction then make its level too deep, so that isn't settled. In our tests such acceptors came out 0.15 to 0.35 eV deeper than measured.", "As the Fermi level rises through the gap, the defect's charge goes from +2 to 0, then −1, then −2. (+2/0) lies 0.34 eV above the valence-band top and 1.00 eV below the conduction-band bottom. It takes more than one electron at once (negative U), and there the charge +1 lies 0.43 eV higher. (0/−1) isn't settled, and came out 0.38 eV above the valence-band top and 0.96 eV below the conduction-band bottom. (−1/−2) isn't settled, and came out 0.66 eV above the valence-band top and 0.68 eV below the conduction-band bottom.", "Counting from the valence-band top, the study from r²SCAN+rVV10's energies, in the same gap, has (+2/0) at 0.27 eV; (0/−1) at 0.39 eV; (−1/−2) at 0.44 eV.", "At a charge of −2, its 3 nearest S (at first 2.53 Å away) move about 0.1 Å inwards, and its 3 nearest Se (at first 2.70 Å away) move about 0.05 Å outwards. At a charge of −1, with one unpaired electron and 94% of the atoms' spin on seven Se, its 3 nearest S (at first 2.53 Å away) move about 0.1 Å inwards, and its 3 nearest Se (at first 2.70 Å away) move about 0.05 Å outwards. At a charge of 0, its 3 nearest S (at first 2.53 Å away) move about 0.05 Å inwards, and its 3 nearest Se (at first 2.70 Å away) move by up to 0.1 Å outwards and 0.5 Å inwards, and two Se have formed a bond of 2.55 Å. At a charge of +2, one Se atom nearby moves 2.2 Å, into the empty site, and then has 2 Se at 2.55 to 2.61 Å and 3 S at 2.57 to 3.11 Å.", "At a charge of −1 a carrier has a wide orbital, which in so small a cell gains up to 0.10 eV too much by exchange with itself, so it may be bound that much less.", "At a charge of +2 it has in effect become Se on Mg's site beside a vacancy of Se. No barrier to that change was calculated, so a plain vacancy may persist, with other levels. Only the nearest neighbours are listed, so longer bonds may be left out.", "The remaining notes are on the crystal's structure and ground state.", "At its size, the gap in r²SCAN+rVV10 is typically 20 to 40% too narrow, by our tests, and can be under half the real one."]}, "run_times": {"this_property": ["Our DFT code, r²SCAN single point (9 atoms, 72 k-points): 4 s on 4 vCPUs (Intel Xeon 6975P-C).", "Our DFT code, r²SCAN single point (9 atoms, 300 k-points): 3 s on 16 vCPUs (AMD EPYC).", "Our DFT code, r²SCAN single point with band energies, 3 runs (9 atoms, 144 k-points): from 10 s (bands at 4 k-points) to 38 s (bands at 95 k-points) on 4 vCPUs, summing to 61 s.", "Our DFT code, HSE06 single point (9 atoms, 98 k-points): 23 s on 16 vCPUs (Intel Xeon).", "Our DFT code, r²SCAN DFPT Γ-point phonons, permittivity and Born charges with their ground state (9 atoms, 144 k-points, 432-point k-mesh for the density and further k-points of its own for the field's response): 3.1 min on 4 vCPUs (Intel Xeon 6975P-C).", "pydefect, finite-size charge corrections, 24 runs: 1 to 3 s each on 4 vCPUs, summing to 45 s.", "Its runs, timed or not, include those on the perfect crystal, and the semilocal search for the defect's structures."]}}